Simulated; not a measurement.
{"formula": "RbSe3S", "space_group": "P-1", "property": "Bader charges", "method": {"name": "r²SCAN+rVV10, with Bader's analysis of the density", "program": "our DFT code", "known_error": "In our tests on over 100 crystals, our DFT code's and VASP's mean charges of an element differed by 0.01 e in the median, and by about 0.3 e at most, in perchlorates, where our DFT code's match a calculation with all the electrons."}, "notes": ["Sites are numbered by element in the order of the structure's list, and are given only where an element's atoms differ by 0.05 e or more.", "A Bader charge is not an oxidation state: in a salt it's usually smaller, and in an alloy it also counts how the atoms share the space.", "Our own script averages the atoms' charges, and gives any maximum of the density on a bond between two like atoms of a non-metal or metalloid to those atoms."], "caution": "The crystal's structure or ground state is in some doubt; see the notes after the results.", "structure": {"cell": {"a": 6.119, "b": 6.681, "c": 8.327, "alpha": 98.4, "beta": 109.84, "gamma": 91.95}, "sites": [["Rb", "2i", 0.1696, 0.2406, 0.3317], ["Se", "2i", 0.1132, 0.7124, 0.1702], ["Se", "2i", 0.2374, 0.768, 0.469], ["Se", "2i", 0.487, 0.7461, 0.1277], ["S", "2i", 0.4103, 0.68, 0.8602]], "relaxed_in": "r²SCAN+rVV10", "starting_structure": "a calculated one from the Alexandria database"}, "values": {"mean_charges_e": {"Rb": 0.82, "Se": -0.13, "S": -0.43}, "charges_of_unlike_sites_e": {"Se1": -0.14, "Se2": -0.52, "Se3": 0.26}, "mean_basin_volumes_Å3": {"Rb": 28.4, "Se": 33.0, "S": 30.3}}, "ground_state": {"method": "r²SCAN+rVV10", "program": "our DFT code", "energy_above_hull_meV_per_atom": 77, "magnetic_order": "none"}, "notes_on_the_results": {"notes": ["The remaining notes are on the crystal's structure and ground state.", "The crystal's relaxation moved far from the starting structure.", "In r²SCAN+rVV10, a gap as narrow as this crystal's is often half the real one, or less."]}, "run_times": {"this_property": ["Our DFT code, r²SCAN+rVV10 single point with Bader charges (10 atoms, 144 k-points): 24 s on 16 vCPUs (Intel Xeon)."]}}